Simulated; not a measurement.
{"material": "amorphous Al₀.₉Ca₀.₁O₁.₄₅ on 4H-SiC", "family": "amorphous insulators on GaN and silicon carbide", "design": {"channel": "4H-SiC", "host": "Al", "guest": "Ca", "share": 0.1, "nitrogen": 0}, "what": "one cell of amorphous Al₀.₉Ca₀.₁O₁.₄₅", "formula": "Al46Ca5O74", "method": "Quenched from the melt with the learned potential PET-MAD, which also gave the vibrations, and relaxed with its cell in r²SCAN (our DFT code). The gap with vibrations is from one snapshot, so its difference from the gap at rest is noisy. A gap is at Γ. It passes over one filled level for every 20 anions, and up to as many empty ones that are spread over fewer than ten atoms. Our DFT code is version 0.2.0, and VASP is version 6.6.1, in our patched build r10. PET-MAD gives forces in two ways, as the gradient of its energy and by a quicker direct prediction, which needn't agree with it. This cell was quenched with the gradient, and the glasses in the method's own check against measurements with the direct forces. The optical permittivity is from r²SCAN in VASP.", "check_against_measurements": {"summary": "Barriers for holes were compared with 18 photoemission values from three groups, mostly of simple oxides on GaN. A change of insulator within one group's values was 0.63 eV off, against 1.03 eV for predicting no change, but among the metal oxides alone it was hardly better than predicting no change. Barriers for electrons failed the same check (1.6 eV off, no better than no change), and oxynitrides, the interface's own dipole and the other properties are unchecked.", "properties": {"barrier for holes": {"bar": "missed, with an error in a change of 0.63 eV, where 0.5 was allowed and predicting no change gives 1.03", "least_change_taken_as_resolved": "0.65 eV"}}, "failed": {"barrier for electrons": "an error in a change of 1.63 eV, against a bar of 0.50 and 1.60 for predicting no change"}}, "known_limit": "Against 12 measured cases on GaN and SiC, ten of this method's conduction edges were within about 0.8 eV, as often high as low. MgO's was about 3 eV too low, and that of an oxide of Al and Ti 1.5 eV too high. So a change in the barrier for electrons between insulators was no better than predicting none.", "caveats": ["By our own rule, a cell is partly crystallised if its cations' strongest Bragg peak is over half a perfect crystal's. Glassy ones have 0.15 to 0.4 of it, and some lie between.", "The hybrid's gaps of these glasses can miss those of real films by about 2 eV either way. Silica's is 9.9 eV against a measured 8.9 (Afanas'ev and Stesmans, 2000), and MgO's barriers on GaN are 2.3 eV for holes and 0.1 for electrons, against a measured 1.2 and 2.8 (Supardan and colleagues, 2019)."], "quench_ps": 13.8, "partly_crystallised": false, "density_g_cm3": 2.78, "optical_permittivity_zz": 2.608, "gap_ev": {"r2scan": 4.438, "hse06": 5.491, "dielectric_dependent_pbe0": 7.526, "dielectric_dependent_pbe0_with_vibrations": 7.063}, "cations": {"Al": {"anions_around": 4.283, "median_bond_angstrom": 1.788}, "Ca": {"anions_around": 4.8, "median_bond_angstrom": 2.392}}, "largest_force_left_ev_angstrom": 0.043, "structure_from_learned_potential": {"lattice_angstrom": [[11.645, 0.0, 0.0], [0.0, 11.645, 0.0], [0.0, 0.0, 11.645]], "sites_fractional": [["Al", 0.6428, 0.3249, 0.6142], ["O", 0.721, 0.035, 0.84], ["O", 0.5434, 0.2884, 0.4883], ["O", 0.7206, 0.672, 0.6386], ["Al", 0.2303, 0.662, 0.4414], ["O", 0.3273, 0.567, 0.7185], ["O", 0.6011, 0.8536, 0.8887], ["Al", 0.6069, 0.566, 0.677], ["Ca", 0.7872, 0.8616, 0.9402], ["Ca", 0.1818, 0.1076, 0.6375], ["Al", 0.3841, 0.6923, 0.6607], ["O", 0.0695, 0.0079, 0.7776], ["O", 0.8212, 0.5599, 0.2002], ["Al", 0.2047, 0.2961, 0.8819], ["O", 0.2989, 0.7458, 0.5476], ["Al", 0.9694, 0.9446, 0.4544], ["O", 0.5799, 0.5267, 0.0571], ["O", 0.1821, 0.623, 0.1701], ["O", 0.2783, 0.1752, 0.9267], ["O", 0.9992, 0.5904, 0.024], ["O", 0.9008, 0.1848, 0.6617], ["Al", 0.4226, 0.0011, 0.5408], ["O", 0.3234, 0.3743, 0.5542], ["Al", 0.4167, 0.9312, 0.7453], ["O", 0.1813, 0.7798, 0.3674], ["Al", 0.8748, 0.2343, 0.0218], ["O", 0.7228, 0.2217, 0.015], ["O", 0.5639, 0.0572, 0.0435], ["Al", 0.5899, 0.9997, 0.902], ["O", 0.0036, 0.6594, 0.2812], ["Al", 0.4206, 0.1369, 0.9779], ["Al", 0.801, 0.1452, 0.7797], ["O", 0.1134, 0.0297, 0.0066], ["Al", 0.2344, 0.2728, 0.2774], ["Al", 0.0717, 0.6363, 0.6527], ["O", 0.3873, 0.587, 0.171], ["Al", 0.0558, 0.1158, 0.8841], ["Al", 0.0024, 0.3472, 0.4321], ["O", 0.9125, 0.3771, 0.9871], ["O", 0.5771, 0.6194, 0.8287], ["Al", 0.8568, 0.1543, 0.5171], ["Al", 0.0917, 0.6541, 0.9293], ["Al", 0.0549, 0.3919, 0.0396], ["O", 0.8492, 0.0103, 0.5108], ["O", 0.9265, 0.6146, 0.633], ["Al", 0.9756, 0.56, 0.1696], ["O", 0.1078, 0.9759, 0.5126], ["Al", 0.992, 0.1444, 0.2652], ["O", 0.9618, 0.9991, 0.3044], ["Al", 0.6745, 0.5749, 0.944], ["O", 0.2918, 0.3749, 0.1831], ["O", 0.908, 0.1543, 0.8935], ["O", 0.9555, 0.207, 0.4044], ["O", 0.8141, 0.6011, 0.8551], ["Ca", 0.4959, 0.3763, 0.1352], ["O", 0.6701, 0.3927, 0.3064], ["Al", 0.8148, 0.5554, 0.5485], ["O", 0.1639, 0.4304, 0.9437], ["Al", 0.1995, 0.1416, 0.0704], ["O", 0.0714, 0.349, 0.5708], ["O", 0.3997, 0.7848, 0.7825], ["O", 0.5203, 0.9365, 0.6367], ["Al", 0.1168, 0.8849, 0.0378], ["O", 0.8921, 0.8176, 0.7791], ["Al", 0.8883, 0.9178, 0.199], ["O", 0.1395, 0.1674, 0.2195], ["Al", 0.3983, 0.2572, 0.4846], ["Al", 0.6923, 0.1086, 0.1203], ["O", 0.1028, 0.5872, 0.7911], ["O", 0.2764, 0.5327, 0.3809], ["O", 0.5075, 0.6478, 0.5929], ["O", 0.2998, 0.948, 0.641], ["O", 0.1442, 0.5733, 0.5377], ["O", 0.0806, 0.8062, 0.9127], ["O", 0.2972, 0.3793, 0.796], ["O", 0.3688, 0.1389, 0.5681], ["O", 0.2279, 0.8203, 0.1152], ["O", 0.8968, 0.1852, 0.1597], ["O", 0.4452, 0.73, 0.0248], ["O", 0.7042, 0.4271, 0.9], ["O", 0.1063, 0.7864, 0.6642], ["Ca", 0.4561, 0.0558, 0.2566], ["Al", 0.0344, 0.8642, 0.7756], ["O", 0.1456, 0.3511, 0.376], ["Al", 0.7355, 0.69, 0.178], ["Al", 0.8522, 0.4544, 0.8704], ["Al", 0.835, 0.6881, 0.7334], ["O", 0.7781, 0.6234, 0.4148], ["O", 0.6325, 0.1606, 0.2572], ["O", 0.0139, 0.8472, 0.1425], ["Al", 0.1209, 0.7532, 0.2306], ["Al", 0.1947, 0.862, 0.5607], ["O", 0.7177, 0.7007, 0.0304], ["O", 0.9466, 0.8, 0.4652], ["O", 0.8153, 0.7966, 0.2546], ["O", 0.6016, 0.6935, 0.2418], ["O", 0.1055, 0.232, 0.7805], ["O", 0.3442, 0.1145, 0.113], ["O", 0.9164, 0.4057, 0.7511], ["O", 0.7861, 0.984, 0.1101], ["O", 0.738, 0.2418, 0.5017], ["Al", 0.2688, 0.5152, 0.2303], ["Al", 0.7788, 0.4898, 0.3285], ["O", 0.7099, 0.4625, 0.6022], ["O", 0.3575, 0.2211, 0.346], ["Al", 0.65, 0.2616, 0.3753], ["O", 0.0927, 0.2408, 0.0044], ["Al", 0.2384, 0.5218, 0.8401], ["O", 0.4639, 0.9472, 0.4112], ["Al", 0.5196, 0.6435, 0.1296], ["Al", 0.8902, 0.7163, 0.3626], ["Al", 0.3013, 0.6879, 0.0766], ["Al", 0.383, 0.4275, 0.685], ["O", 0.8892, 0.4461, 0.4307], ["O", 0.6838, 0.2474, 0.7551], ["O", 0.0371, 0.4244, 0.1838], ["O", 0.53, 0.418, 0.6894], ["O", 0.501, 0.2687, 0.9611], ["Al", 0.5053, 0.7419, 0.8865], ["O", 0.4468, 0.032, 0.8558], ["Al", 0.1998, 0.4366, 0.4914], ["O", 0.2454, 0.6357, 0.9453], ["Al", 0.6376, 0.2924, 0.9019], ["Al", 0.9976, 0.3022, 0.6954], ["Ca", 0.5976, 0.7993, 0.4999]]}, "structure_after_r2scan": {"lattice_angstrom": [[11.807, 0.094, 0.151], [0.094, 11.861, -0.094], [0.151, -0.094, 11.202]], "sites_fractional": [["Al", 0.6456, 0.3232, 0.6141], ["O", 0.7275, 0.0326, 0.8336], ["O", 0.5458, 0.2824, 0.4908], ["O", 0.7263, 0.6558, 0.6524], ["Al", 0.2392, 0.6527, 0.4422], ["O", 0.3308, 0.5634, 0.7211], ["O", 0.6021, 0.8541, 0.881], ["Al", 0.6091, 0.5609, 0.6783], ["Ca", 0.7793, 0.8557, 0.9466], ["Ca", 0.1801, 0.0991, 0.631], ["Al", 0.3889, 0.6846, 0.6616], ["O", 0.0606, 0.0077, 0.7743], ["O", 0.8158, 0.5646, 0.1978], ["Al", 0.203, 0.2959, 0.8797], ["O", 0.3108, 0.7386, 0.5436], ["Al", 0.9668, 0.9516, 0.4633], ["O", 0.5778, 0.5222, 0.0683], ["O", 0.1833, 0.6257, 0.1858], ["O", 0.2807, 0.1752, 0.9158], ["O", 0.9951, 0.6153, 0.0299], ["O", 0.9046, 0.2017, 0.6635], ["Al", 0.4142, 0.9923, 0.5244], ["O", 0.3275, 0.3682, 0.5567], ["Al", 0.4152, 0.9249, 0.7343], ["O", 0.1761, 0.7754, 0.3852], ["Al", 0.8683, 0.2384, 0.027], ["O", 0.7204, 0.2234, 0.0188], ["O", 0.5659, 0.0557, 0.0356], ["Al", 0.5931, 0.9987, 0.8869], ["O", 0.9955, 0.6661, 0.2884], ["Al", 0.4212, 0.139, 0.9658], ["Al", 0.8056, 0.1438, 0.776], ["O", 0.1155, 0.0301, 0.0066], ["Al", 0.2431, 0.2742, 0.2686], ["Al", 0.0722, 0.6391, 0.6508], ["O", 0.3858, 0.5903, 0.1744], ["Al", 0.0526, 0.1174, 0.8833], ["Al", 0.0103, 0.3559, 0.4235], ["O", 0.9106, 0.3777, 0.9975], ["O", 0.5735, 0.6167, 0.8348], ["Al", 0.8644, 0.167, 0.5164], ["Al", 0.095, 0.6633, 0.933], ["Al", 0.0526, 0.3822, 0.0474], ["O", 0.8576, 0.0267, 0.5311], ["O", 0.9304, 0.6147, 0.6311], ["Al", 0.9697, 0.5682, 0.1721], ["O", 0.1089, 0.973, 0.5046], ["Al", 0.9998, 0.1438, 0.266], ["O", 0.9553, 0.0066, 0.3092], ["Al", 0.6683, 0.5713, 0.9501], ["O", 0.2895, 0.3767, 0.1673], ["O", 0.907, 0.1581, 0.8957], ["O", 0.9677, 0.2149, 0.4062], ["O", 0.8108, 0.6009, 0.8724], ["Ca", 0.4957, 0.3728, 0.1424], ["O", 0.675, 0.3908, 0.3041], ["Al", 0.8163, 0.5514, 0.5544], ["O", 0.1505, 0.4295, 0.9414], ["Al", 0.2037, 0.1385, 0.0641], ["O", 0.0764, 0.359, 0.5687], ["O", 0.4036, 0.7838, 0.782], ["O", 0.5136, 0.9282, 0.6161], ["Al", 0.1161, 0.8885, 0.0431], ["O", 0.8981, 0.8079, 0.7891], ["Al", 0.8831, 0.9205, 0.2065], ["O", 0.1471, 0.1674, 0.2207], ["Al", 0.4028, 0.2539, 0.4805], ["Al", 0.6874, 0.1052, 0.1145], ["O", 0.1069, 0.5933, 0.7918], ["O", 0.2894, 0.5244, 0.3827], ["O", 0.5125, 0.6382, 0.59], ["O", 0.2966, 0.9415, 0.6305], ["O", 0.1503, 0.5707, 0.5377], ["O", 0.0906, 0.8117, 0.9109], ["O", 0.2996, 0.3806, 0.8021], ["O", 0.3638, 0.1306, 0.548], ["O", 0.2212, 0.8189, 0.1235], ["O", 0.9076, 0.1904, 0.162], ["O", 0.4433, 0.7342, 0.0316], ["O", 0.7056, 0.4253, 0.9028], ["O", 0.106, 0.7861, 0.6545], ["Ca", 0.4578, 0.0571, 0.2444], ["Al", 0.0347, 0.8644, 0.7731], ["O", 0.155, 0.3547, 0.3697], ["Al", 0.7265, 0.6911, 0.1897], ["Al", 0.8524, 0.4569, 0.8802], ["Al", 0.8388, 0.6818, 0.7431], ["O", 0.7771, 0.6218, 0.4184], ["O", 0.6304, 0.1595, 0.2554], ["O", 0.0115, 0.8523, 0.151], ["Al", 0.114, 0.7539, 0.2401], ["Al", 0.1946, 0.8535, 0.5399], ["O", 0.6889, 0.703, 0.0414], ["O", 0.9334, 0.8131, 0.4706], ["O", 0.8067, 0.7997, 0.2585], ["O", 0.5919, 0.6933, 0.2605], ["O", 0.106, 0.2311, 0.7762], ["O", 0.3453, 0.1129, 0.1051], ["O", 0.925, 0.4169, 0.7563], ["O", 0.7853, 0.9865, 0.113], ["O", 0.7419, 0.2438, 0.4966], ["Al", 0.2697, 0.5127, 0.2276], ["Al", 0.7797, 0.4878, 0.3286], ["O", 0.7105, 0.4567, 0.5975], ["O", 0.3719, 0.2342, 0.3306], ["Al", 0.6532, 0.2614, 0.3721], ["O", 0.0977, 0.239, 0.0043], ["Al", 0.235, 0.52, 0.8437], ["O", 0.4452, 0.9336, 0.3868], ["Al", 0.5186, 0.645, 0.1348], ["Al", 0.8805, 0.7224, 0.3728], ["Al", 0.3007, 0.6902, 0.0844], ["Al", 0.3886, 0.4258, 0.6885], ["O", 0.8919, 0.4474, 0.4287], ["O", 0.6871, 0.2442, 0.7536], ["O", 0.0305, 0.4346, 0.1909], ["O", 0.5335, 0.4153, 0.6955], ["O", 0.5026, 0.2664, 0.9592], ["Al", 0.5083, 0.7448, 0.8887], ["O", 0.451, 0.0308, 0.843], ["Al", 0.2053, 0.4329, 0.4951], ["O", 0.2441, 0.6319, 0.9532], ["Al", 0.6386, 0.2939, 0.9016], ["Al", 0.0024, 0.3104, 0.6964], ["Ca", 0.5592, 0.7795, 0.4554]]}, "run_times": ["r²SCAN and HSE06 on the channel's crystal in our DFT code (8 atoms): 8 s on 16 vCPUs (Intel Xeon).", "melt and quench of the insulator on the channel with PET-MAD, 10 runs (295 atoms): 1,305 to 1,521 s each on 16 vCPUs (AMD EPYC).", "r²SCAN relaxation of the stack in our DFT code, 10 runs (391 atoms): 175 to 639 s each on 16 vCPUs (AMD EPYC, Intel Xeon).", "melt, quench and vibrations of the glass with PET-MAD, on its energy's gradient, 6 runs (125 atoms): 2,494 to 4,776 s each on 4 vCPUs (AMD EPYC, Intel Xeon).", "r²SCAN relaxation of the glass in our DFT code, 6 runs (125 atoms): 129 to 292 s each on 16 vCPUs (AMD EPYC, Intel Xeon).", "levels of the glass in our DFT code, once with HSE06 and twice with dielectric-dependent PBE0, 6 runs (125 atoms): 138 to 217 s each on 16 vCPUs (AMD EPYC)."]}